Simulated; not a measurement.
{"series": "Au on Li's site in different crystals", "what_changes": "the host, in order of its band gap", "about": "These values are gathered from the members' own records, and the series may have further members that aren't given here. A pair of members is compared in the methods that have both. The methods disagree on it if two put it in opposite orders, each by more than any stated margin, and it's otherwise too close to tell if one is within that margin. Signs are counted likewise. A percentage is null where the mean size is within the margin. Agreement between methods doesn't show that they're right.", "quantities": [{"quantity": "the donor level, at which it stops being positive, in eV below the conduction-band bottom", "methods_and_checks": ["Each member is one guest atom in a supercell at one k-point, corrected for the cell's size, and usually by a larger cell in r²SCAN, which in narrow gaps has four. With VASP its structures were searched for in PBEsol and relaxed in r²SCAN, with rVV10 where that is named. The hybrids HSE06 and DD-RSH-CAM, in our DFT code, start mainly from those and from each other's, and r²SCAN's levels are set against HSE06's band edges, so the three aren't independent. Spin–orbit coupling is left out. Where an element has several sites, members may be on different ones. A value that isn't settled is left out, and the members' own records have further doubts. On 104 measured levels r²SCAN was 14% of the gap off on average, which passed our mark. It missed on 3d metals on a site and in Ge. On 105 measured levels HSE06 was 13% of the gap off on average, which passed our mark. It missed on 3d metals on a site, on interstitials and in Ge. On 98 measured levels DD-RSH-CAM was 16% of the gap off on average, which passed our mark. It missed on 3d metals on a site, on interstitials, in Ge, on single acceptors, on interstitial hydrogen and on 3d metals. The tests of the method as it's run here weren't blind: the calculation, and our rules for which values count, were refined after results on those cases had been seen, though nothing was fitted to them. In earlier blind tests against measurement, all three passed our mark on hydrogen and missed it on single donors, and r²SCAN passed it on 3d metals and missed it on single acceptors. A level in the gap is never negative, so the tally of signs says nothing here."], "members": [{"member": "LiNbO3 (R3c)", "note": "It is (+2/0) in each method.", "r²SCAN": 2.58, "HSE06": 2.7, "DD-RSH-CAM": 3.23}, {"member": "LiTaO3 (R3c)", "note": "It is (+2/0) in each method.", "r²SCAN": 3.19, "HSE06": 3.19, "DD-RSH-CAM": 3.7}], "agreement": {"margin": 0.05, "all methods": {"on_each_member's_sign": {"agree": 2, "disagree": 0}, "on_each_pair's_order": {"agree": 1, "disagree": 0}}, "HSE06 against r²SCAN": {"on_each_member's_sign": {"agree": 2, "disagree": 0}, "on_each_pair's_order": {"agree": 1, "disagree": 0}, "mean_difference": 0.06, "mean_absolute_difference_as_percent_of_the_mean_size": 2.1, "mean_absolute_difference_in_changes_between_members_as_percent_of_their_mean_size": 19.7}, "DD-RSH-CAM against r²SCAN": {"on_each_member's_sign": {"agree": 2, "disagree": 0}, "on_each_pair's_order": {"agree": 1, "disagree": 0}, "mean_difference": 0.58, "mean_absolute_difference_as_percent_of_the_mean_size": 20.1, "mean_absolute_difference_in_changes_between_members_as_percent_of_their_mean_size": 23.0}}}, {"quantity": "formation energy from the elements at 0 K, with the Fermi level in mid-gap, in eV", "methods_and_checks": ["The guest comes from its element at 0 K, and any atom that it replaces returns to its own, so no compound limits their chemical potentials. The Fermi level is in the middle of HSE06's gap, and each method has its own lowest charge there. The elements have r²SCAN's structures and magnetic orders in each method, but for weak moments and moves worth under 0.05 eV, and any change that r²SCAN found in a larger supercell is added in each. Unless it's noted otherwise, the r²SCAN and rev-vdW-DF2 values are VASP's, shifted by our DFT code's difference from it on single points in r²SCAN. The HSE06 value comes from the same code and supercells as its levels, with no dispersion forces. The rev-vdW-DF2 value comes from single points in VASP on r²SCAN's structures and spins, at each charge within 0.5 eV of the lowest in r²SCAN. HSE06's and rev-vdW-DF2's formation energies haven't been checked against measurements."], "members": [{"member": "LiNbO3 (R3c)", "r²SCAN": 5.81, "HSE06": 5.78, "rev-vdW-DF2": 5.69}, {"member": "LiTaO3 (R3c)", "r²SCAN": 5.92, "HSE06": 5.89, "rev-vdW-DF2": 5.85}], "agreement": {"margin": 0.1, "all methods": {"on_each_member's_sign": {"agree": 2, "disagree": 0}, "on_each_pair's_order": {"agree": 1, "disagree": 0}}, "HSE06 against r²SCAN": {"on_each_member's_sign": {"agree": 2, "disagree": 0}, "on_each_pair's_order": {"agree": 1, "disagree": 0}, "mean_difference": -0.03, "mean_absolute_difference_as_percent_of_the_mean_size": 0.5, "mean_absolute_difference_in_changes_between_members_as_percent_of_their_mean_size": 0.0}, "rev-vdW-DF2 against r²SCAN": {"on_each_member's_sign": {"agree": 2, "disagree": 0}, "on_each_pair's_order": {"agree": 1, "disagree": 0}, "mean_difference": -0.095, "mean_absolute_difference_as_percent_of_the_mean_size": 1.6, "mean_absolute_difference_in_changes_between_members_as_percent_of_their_mean_size": 45.5}}}]}